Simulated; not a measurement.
{"formula": "PdAg", "space_group": "Fd-3m", "property": "relaxed structure and formation energy", "method": {"name": "r²SCAN", "program": "dft", "known_error": "On alloys and other crystals with few anions or none in our tests, it missed measured formation enthalpies by 0.05 eV per atom and volumes by 1.5% on average. Its competing phases and elements may have used any of our builds. Put on one zero, their energies agreed within 0.13 meV per atom in nine of ten, but about one magnetic run in fifty ended in another state."}, "notes": ["A learned potential took the relaxation's first steps, and DFT finished it. No distortion of lower symmetry was looked for, except any that an order of spins or orbitals brings, so the crystal may be unstable against one.", "The hull is built from a list of measured and predicted phases of these elements, in the same method. Most of those were relaxed by a learned potential and then loosely by DFT, which in a few left the potential's cell as it was.", "In our tests the cohesive energies of 22 transition metals missed by 0.4 eV per atom on average, and a compound carries its elements' errors in proportion.", "The states at the Fermi level are averaged over about 0.1 eV.", "The formation energy is relative to fcc Pd (ferromagnetic in r²SCAN, unlike the real metal; the moments lower that metal by about 10 meV per Pd atom) and fcc Ag."], "caution": "Some of these results are doubtful; see the notes after them.", "structure": {"origin_choice": 2, "cell": {"a": 7.989}, "sites": [["Pd", "16c", 0, 0, 0], ["Ag", "16d", 0.5, 0.5, 0.5]], "relaxed_in": "r²SCAN", "before_relaxation": {"source": "a calculated one from the Alexandria database", "space_group": "Fd-3m", "origin_choice": 2, "cell": {"a": 8.086}, "sites": [["Pd", "16c", 0, 0, 0], ["Ag", "16d", 0.5, 0.5, 0.5]]}}, "values": {"formation_energy_eV_per_atom": -0.074, "energy_above_hull_meV_per_atom": 0, "cohesive_energy_eV_per_atom": 3.56, "band_gap_eV": 0.0, "states_at_fermi_level_per_eV_per_atom": 0.53, "unenhanced_sommerfeld_coefficient_mJ_per_K2_per_mol_of_atoms": 1.25, "density_g_per_cm3": 11.17, "volume_Å3_per_atom": 15.93, "magnetic_order": "none", "dimensions_of_bonding": 3, "is_polar": false, "nearest_neighbours_Å": {"Ag–Ag": 2.82, "Pd–Pd": 2.82}, "neighbours": {"Pd": "6 Pd at 2.82 Å and 6 Ag at 2.82 Å [cuboctahedron]", "Ag": "6 Ag at 2.82 Å and 6 Pd at 2.82 Å [cuboctahedron]"}, "lowest_mixture_of_other_formulas": [{"formula": "Pd4Ag5", "space_group": "C2/m", "share_of_atoms": 0.9, "formation_energy_eV_per_atom": -0.076, "structure_is_from": "Alexandria"}, {"formula": "Pd", "share_of_atoms": 0.1}], "energy_above_that_mixture_meV_per_atom": -6}, "notes_on_the_results": {"notes": ["Another structure of this formula, one from the Materials Project in space group R-3m, lies 2 meV per atom below the crystal, which counts as a tie, and has nearly the same volume.", "No lower state came from starting with parallel spins."]}, "run_times": {"relaxation_and_ground_state": ["The learned potential PET-MAD, first guess at the structure, which DFT may not use (8 atoms): 11 s on 4 vCPUs (Intel Xeon).", "r²SCAN single point, 5 runs (8 atoms): from 6 s (7×7×7 k-mesh, light settings) to 10 s (7×7×7 k-mesh, spin-polarised, light settings) on 4 vCPUs (AMD EPYC), summing to 38 s.", "r²SCAN relaxation (8 atoms, 7×7×7 k-mesh, 5 steps): 9 s on 4 vCPUs (AMD EPYC).", "r²SCAN single point with band energies (8 atoms, 7×7×7 k-mesh, bands at 72 k-points): 13 s on 4 vCPUs (AMD EPYC).", "Together these used 4.7 vCPU-minutes."]}}